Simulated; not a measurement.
{"property": "migration barrier, by several methods", "host": "SiC", "host_structure": "4H", "defect": "interstitial H", "charge": -1, "unpaired_electrons": 0, "definition": "The highest point of the lowest path that was found on which the guest can travel without end in at least one direction, counted from the defect's lowest form (a form is a relaxed local minimum), at a fixed charge and spin. As for diffusion in equilibrium, the path needn't pass through that form, though a guest that starts there has to get out of it first. The guest may take a host atom's site while that atom stays beside it (within 3.3 Å for the lowest form, unless the path has a lower one, and about 4.7 Å on the way, or 0.3 Å more in the larger cell). It leaves out the energy to form the defect, and any trapping at others. That path is r²SCAN's, for travel within the (0 0 1) plane. A rough first look in r²SCAN tried the charges +1 and −1. This one was taken as the lowest of those over part of the gap. It needn't be the stable one at a given Fermi level.", "in_every_method": "The structures are r²SCAN's, in fixed supercells on the host's r²SCAN lattice, and the other methods' values are at those. A method shares the doubts of those that it builds on. There is no zero-point, thermal or spin–orbit term, and the two functionals have no added dispersion term. The values are for supercells with no spin polarisation, and a state with opposite moments on two parts of the defect can be lower. A charged cell has a uniform background, and no correction, which would nearly cancel in a barrier.", "check_against_measurements": "Only the two functionals were set against measurements of anything like this defect. The search can miss a lower form or path, which no later method would mend, and a measured barrier can include trapping or be along a harder direction.", "methods": [{"method": "r²SCAN", "program": "dft", "how": "Plane-wave PAW DFT, on the host's r²SCAN lattice, with the supercell fixed and all atoms free. Forms were relaxed from many starts and joined by climbing-image elastic bands, in r²SCAN at 420 eV, in 96 sites with one mean-value k-point. The search then went on from its low forms and hops in 400 sites with one mean-value k-point. In all it took 92 relaxations and 72 bands in r²SCAN. r²SCAN's barrier is from single points on the deciding structures, at 520 eV with 2×2×2 k-points. Those runs were made earlier, and aren't among the times below.", "known_error": "It missed 10 loosely measured barriers of interstitials, most in nitrides, by 0.43 eV on average (at worst 1.15 too low).", "barrier_eV": 2.46}, {"method": "HSE06", "program": "dft", "how": "r²SCAN's value, plus the change from r²SCAN to HSE06 in self-consistent single points, in 96 sites at 520 eV with one mean-value k-point.", "known_error": "With its own structures it did about as well as r²SCAN on those.", "barrier_eV": 2.5}, {"method": "RPA+ on r²SCAN's orbitals", "program": "dft", "how": "r²SCAN's value, plus the change from r²SCAN to exact exchange with random-phase correlation and a local short-range correction, evaluated once on r²SCAN's orbitals. That is for the whole cell of 96 sites at 500 eV, without the cores' correlation, at the one k-point (½, ½, 0).", "known_error": "It wasn't checked on this sort of defect, and was no nearer than r²SCAN to other guests' measured barriers. Another k-point moved its change by up to 0.24 eV in a test with a small gap, and by 0.03 or less in four others.", "barrier_eV": 2.47, "each_run_with_its_scf": ["10.8 minutes on 32 vCPUs, with 19 GiB", "12.4 minutes on 32 vCPUs, with 19 GiB"]}, {"method": "RPA+ on HSE06's orbitals", "program": "dft", "how": "HSE06's value, plus the change from HSE06 to exact exchange with random-phase correlation and a local short-range correction, evaluated once on HSE06's orbitals. That is for the whole cell of 96 sites at 500 eV, without the cores' correlation, at the one k-point (½, ½, 0).", "known_error": "It wasn't checked on this sort of defect, and was no nearer than r²SCAN to other guests' measured barriers. Other k-points moved its change by up to 0.05 eV in five hops in Si and Ge.", "barrier_eV": 2.49, "each_run_with_its_scf": ["10.5 minutes on 32 vCPUs, with 24 GiB", "12.4 minutes on 32 vCPUs, with 24 GiB"]}, {"method": "CCSD(T) embedded in RPA+", "program": "dft", "how": "The value in RPA+ on HSE06's orbitals, plus the change when coupled cluster with singles, doubles and perturbative triples replaces it for 26 electrons on and around 1 H, 6 Si and 3 C, in the same cell and at the same k-point. It keeps about 8 to 11 virtual natural orbitals for each occupied one, with an MP2 correction for more. The rest of the crystal stays in RPA+.", "known_error": "It wasn't checked on this sort of defect, and was no nearer than r²SCAN to other guests' measured barriers. A larger region or more virtual orbitals moved it by up to 0.03 eV in five simple closed-shell hops.", "barrier_eV": 2.52, "each_run_with_its_scf_and_rpa": ["22.6 minutes on 32 vCPUs, with 24 GiB", "22.8 minutes on 32 vCPUs, with 24 GiB"]}], "warnings_in_those_runs": {"correlation_precision": "With these settings, the correlated method runs partly below double precision."}, "structures": {"about": "r²SCAN's places in the smaller cell, in Å, of the atoms near the change, at the minimum and then at the saddle, where like atoms are paired by nearness. The saddle needn't lie beside the minimum, so the arrows needn't show a single hop, and an atom's periodic image may be nearer to the guest than the place that is shown. A star marks CCSD(T)'s region.", "unit_cell_ang": [[3.078, 0.0, 0.0], [-1.539, 2.665, 0.0], [0.0, 0.0, 10.077]], "supercell_ang": [[0.0, 0.0, 10.077], [0.0, 10.661, 0.0], [-9.233, -5.33, 0.0]], "atoms": ["H* 0.00 0.00 0.00 → -1.35 0.82 -2.15", "Si* -1.48 0.85 -0.62 → -1.50 0.88 -0.71", "C* -1.54 0.89 -3.81 → -1.56 0.89 -3.91", "Si* 0.00 0.00 1.79 → 0.00 0.00 1.86", "Si* 1.48 0.85 -0.62 → 1.57 0.91 -0.63", "Si* 0.00 -1.70 -0.62 → 0.00 -1.80 -0.64", "Si* 0.00 1.78 -3.18 → -0.02 1.77 -3.13", "Si* -1.55 -0.89 -3.18 → -1.55 -0.88 -3.15", "C* 0.00 1.82 -1.31 → 0.11 1.85 -1.21", "C* -1.58 -0.91 -1.30 → -1.54 -1.00 -1.23", "C -3.06 1.77 -1.26 → -3.11 1.79 -1.27", "Si -3.07 1.77 -3.15 → -3.08 1.77 -3.18", "C 1.58 0.91 1.27 → 1.55 0.88 1.25", "C -1.58 0.91 1.27 → -1.53 0.89 1.23", "C 0.00 -1.83 1.27 → 0.01 -1.78 1.25", "C 1.58 -0.91 -1.31 → 1.54 -0.88 -1.26"]}, "run_times": ["r²SCAN single point, in the DFT code, 2 runs (97 atoms): 9 to 10 s each on 16 vCPUs (AMD EPYC).", "HSE06 single point, in the DFT code, 2 runs (97 atoms): 32 to 33 s each on 16 vCPUs (Intel Xeon).", "RPA+ single point on r²SCAN's orbitals, in the DFT code, 2 runs (97 atoms): 647 to 750 s each on 32 vCPUs (AMD EPYC).", "RPA+ single point on HSE06's orbitals, in the DFT code, 2 runs (97 atoms): 632 to 747 s each on 32 vCPUs (AMD EPYC).", "CCSD(T) within RPA+ single point on HSE06's orbitals, in the DFT code, 2 runs (97 atoms): 1,357 to 1,371 s each on 32 vCPUs (AMD EPYC)."]}